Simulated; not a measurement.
{"formula": "RbLiTlSe2", "space_group": "C2/m", "property": "Bader charges", "method": {"name": "r²SCAN+rVV10, with Bader's analysis of the density", "program": "our DFT code", "known_error": "In our tests on over 100 crystals, our DFT code's and VASP's mean charges of an element differed by 0.01 e in the median, and by about 0.3 e at most, in perchlorates, where our DFT code's match a calculation with all the electrons."}, "notes": ["Sites are numbered by element in the order of the structure's list, and are given only where an element's atoms differ by 0.05 e or more.", "A Bader charge is not an oxidation state: in a salt it's usually smaller, and in an alloy it also counts how the atoms share the space.", "Our own script averages the atoms' charges, and gives any maximum of the density on a bond between two like atoms of a non-metal or metalloid to those atoms.", "Electrons between the atoms, as in an electride, count as an atom's unless the density has a maximum there.", "The values leave out spin–orbit coupling."], "structure": {"cell": {"a": 13.413, "b": 5.18, "c": 9.191, "beta": 101.13}, "sites": [["Rb", "4i", 0.1617, 0, 0.1815], ["Li", "4i", 0.1664, 0, 0.558], ["Tl", "4i", 0.4431, 0, 0.2827], ["Se", "4i", 0.1063, 0, 0.8054], ["Se", "4i", 0.3583, 0, 0.5552]], "relaxed_in": "r²SCAN+rVV10", "starting_structure": "a calculated one from the Alexandria database"}, "values": {"mean_charges_e": {"Rb": 0.81, "Li": 0.89, "Tl": 0.49, "Se": -1.1}, "charges_of_unlike_sites_e": {"Se1": -0.98, "Se2": -1.21}, "mean_basin_volumes_Å3": {"Rb": 30.6, "Li": 4.2, "Tl": 30.6, "Se": 43.0}}, "ground_state": {"method": "r²SCAN+rVV10", "program": "our DFT code", "energy_above_hull_meV_per_atom": 81, "magnetic_order": "none"}, "notes_on_the_results": {"notes": ["The basins leave out 3% of the cell, where the density is under 0.001 electrons per bohr³."]}, "run_times": {"this_property": ["Our DFT code, r²SCAN+rVV10 single point with Bader charges (10 atoms, 300 k-points): 13 s on 16 vCPUs (AMD EPYC)."]}}